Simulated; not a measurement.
{"formula": "Ba3Sr2Mg2Au4", "space_group": "P-3m1", "property": "relaxed structure and formation energy", "method": {"name": "r²SCAN+rVV10", "program": "dft", "known_error": "On layered crystals in our tests, it missed measured formation enthalpies by 0.08 eV per atom and volumes by 1.9% on average. Its competing phases and elements may have used any of our builds. Put on one zero, their energies agreed within 0.13 meV per atom in nine of ten, but about one magnetic run in fifty ended in another state."}, "notes": ["A learned potential took the relaxation's first steps, and DFT finished it. No distortion of lower symmetry was looked for, except any that an order of spins or orbitals brings, so the crystal may be unstable against one.", "The values with spin–orbit coupling rest on a further run, with no atom moved. All the others leave it out.", "The hull is built from a list of measured and predicted phases of these elements, in the same method. Most of those were relaxed by a learned potential and then loosely by DFT, which in a few left the potential's cell as it was.", "In our tests the cohesive energies of 22 transition metals missed by 0.4 eV per atom on average, and a compound carries its elements' errors in proportion.", "The states at the Fermi level are averaged over about 0.1 eV.", "A label such as Ba1 counts that element's sites, in the structure's order.", "Our list of phases has no other structure of this formula, so none was compared."], "caution": "Some of these results are doubtful; see the notes after them.", "values": {"formation_energy_eV_per_atom": -0.526, "energy_above_hull_meV_per_atom": 89, "cohesive_energy_eV_per_atom": 3.2, "band_gap_eV": 0.0, "states_at_fermi_level_per_eV_per_atom": 0.59, "unenhanced_sommerfeld_coefficient_mJ_per_K2_per_mol_of_atoms": 1.4, "density_g_per_cm3": 6.24, "volume_Å3_per_atom": 34.46, "magnetic_order": "none", "formation_energy_with_spin_orbit_eV_per_atom": -0.529, "band_gap_with_spin_orbit_eV": 0.0, "states_at_fermi_level_with_spin_orbit_per_eV_per_atom": 0.66, "dimensions_of_bonding": 2, "is_polar": false, "nearest_neighbours_Å": {"Mg–Au": 2.72, "Sr–Au": 3.12, "Ba–Au": 3.31}, "neighbours": {"Ba1": "6 Au at 3.61 Å and 6 Mg at 3.64 Å", "Ba2": "6 Au (3 at 3.31 and 3 at 3.64 Å) and 3 Mg at 3.61 Å", "Sr": "3 Au at 3.12 Å", "Mg": "3 Au at 2.72 Å and 6 Ba (3 at 3.61 and 3 at 3.64 Å)", "Au1": "3 Mg at 2.72 Å and 6 Ba (3 at 3.61 and 3 at 3.64 Å)", "Au2": "3 Sr at 3.12 Å and 3 Ba at 3.31 Å"}, "lowest_mixture_of_other_formulas": [{"formula": "SrMgAu", "space_group": "Pnma", "share_of_atoms": 0.545, "formation_energy_eV_per_atom": -0.605, "structure_is_from": "OQMD"}, {"formula": "Ba3Au2", "space_group": "R-3", "share_of_atoms": 0.455, "formation_energy_eV_per_atom": -0.629, "structure_is_from": "the Materials Project"}], "energy_above_that_mixture_meV_per_atom": 89}, "structure": {"cell": {"a": 4.715, "c": 19.69}, "sites": [["Ba", "1a", 0, 0, 0], ["Ba", "2c", 0, 0, 0.2432], ["Sr", "2d", "1/3", "2/3", 0.4164], ["Mg", "2d", "1/3", "2/3", 0.8773], ["Au", "2d", "1/3", "2/3", 0.1204], ["Au", "2d", "1/3", "2/3", 0.6614]], "relaxed_in": "r²SCAN+rVV10", "before_relaxation": {"source": "a calculated one from the Alexandria database", "space_group": "P-3m1", "cell": {"a": 4.793, "c": 19.733}, "sites": [["Ba", "1a", 0, 0, 0], ["Ba", "2c", 0, 0, 0.2444], ["Sr", "2d", "1/3", "2/3", 0.4182], ["Mg", "2d", "1/3", "2/3", 0.8774], ["Au", "2d", "1/3", "2/3", 0.1213], ["Au", "2d", "1/3", "2/3", 0.6577]]}}, "notes_on_the_results": {"notes": ["The strongest bonds, judged by their lengths, form layers, and the shortest contact between those is Sr–Sr at 4.27 Å.", "The formation energy is relative to bcc Ba, fcc Sr (ferromagnetic in r²SCAN+rVV10, unlike the real metal; the moments lower that metal by about 8 meV per Sr atom), hcp Mg and fcc Au.", "No lower state came from starting with parallel spins.", "The Sr–Sr contact of 4.27 Å isn't counted as a bond, but is at most 5% longer than the bonds in Sr metal, so the crystal's bonding may well be three-dimensional after all."]}, "run_times": {"relaxation_and_ground_state": ["The learned potential PET-MAD, first guess at the structure, which DFT may not use (11 atoms): 12 s on 4 vCPUs (AMD EPYC).", "r²SCAN+rVV10 single point, 2 runs (11 atoms): 17 s (144 k-points, light settings) and 24 s (36 k-points, spin-polarised) on 4 vCPUs (AMD EPYC).", "r²SCAN+rVV10 single point, 3 runs (11 atoms): from 6 s (324 k-points) to 11 s (144 k-points, spin-polarised, light settings) on 16 vCPUs (AMD EPYC), summing to 24 s.", "r²SCAN+rVV10 relaxation (11 atoms, 144 k-points, 5 steps): 14 s on 16 vCPUs (Intel Xeon).", "r²SCAN+rVV10 single point with band energies (11 atoms, 144 k-points, bands at 95 k-points): 16 s on 16 vCPUs (AMD EPYC).", "r²SCAN+rVV10 single point with density of states (11 atoms, 72 k-points, 576-point k-mesh for the density of states): 12 s on 16 vCPUs (AMD EPYC).", "r²SCAN+rVV10+SOC single point with density of states (11 atoms, 72 k-points, 576-point k-mesh for the density of states): 36 s on 16 vCPUs (AMD EPYC).", "Together these used 31 vCPU-minutes."]}}